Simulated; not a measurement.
{"formula": "W3MoTe2Se6", "space_group": "P-6m2", "property": "band gap", "method": {"name": "HSE06, without phonons or spin–orbit coupling, but for the values that name the coupling", "program": "dft", "known_error": "In our tests on 150 semiconductors to which it gave 1 to 4 eV, HSE06 missed the measured gap by 0.3 eV on average, and was up to about 1 eV too narrow in ionic ones."}, "notes": ["HSE06's band edges were sought on its k-mesh, at points where the ground state's bands lie at or near their edges, and where its own levels pointed to a narrower gap. So a place that symmetry doesn't fix is usually taken from those bands, and is only rough.", "The change that spin–orbit coupling makes to the gap is from HSE06 made self-consistent with it.", "Coordinates of k are in the reciprocal axes of the conventional cell."], "caution": "The crystal's structure or ground state is in some doubt; see the notes after the results.", "values": {"band_gap_eV": 1.12, "gap_type": "indirect", "valence_top_at": "M", "conduction_bottom_at": "near k = (0.19, 0.19, 0)", "least_direct_gap_eV": 1.34, "least_direct_gap_at": "K", "band_gap_with_spin_orbit_eV": 1.1, "least_direct_gap_with_spin_orbit_eV": 1.15}, "structure": {"cell": {"a": 3.354, "c": 26.874}, "sites": [["W", "1a", 0, 0, 0], ["W", "2h", "1/3", "2/3", 0.2429], ["Mo", "1b", 0, 0, 0.5], ["Te", "2h", "1/3", "2/3", 0.4305], ["Se", "2g", 0, 0, 0.1816], ["Se", "2g", 0, 0, 0.3042], ["Se", "2h", "1/3", "2/3", 0.0613]], "relaxed_in": "r²SCAN+rVV10", "starting_structure": "a calculated one from the Alexandria database"}, "ground_state": {"method": "r²SCAN+rVV10", "program": "dft", "energy_above_hull_meV_per_atom": 26, "band_gap_eV": 0.83, "band_gap_with_spin_orbit_eV": 0.8, "magnetic_order": "none"}, "notes_on_the_results": {"notes": ["The remaining notes are on the crystal's structure and ground state.", "Learned potentials relaxed some other structures of this formula and put them higher, and DFT didn't calculate them, so one may still be lower."]}, "run_times": {"this_property": ["HSE06 single point with band energies, 2 runs (12 atoms): 22 s (25 k-points, bands at 3 k-points) and 73 s (64 k-points, bands at 7 k-points) on 16 vCPUs (AMD EPYC).", "HSE06 single point (12 atoms, 64 k-points): 54 s on 16 vCPUs (AMD EPYC).", "HSE06+SOC single point with band energies (12 atoms, 25 k-points, bands at 3 k-points): 1.8 min on 32 vCPUs (AMD EPYC).", "Together these used 98 vCPU-minutes."]}}